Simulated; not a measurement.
{"formula": "Pb2CoTeO6", "space_group": "R-3", "property": "magnetic ordering temperature, exchange couplings and magnons", "method": {"name": "r²SCAN+U (U = 2.3 eV on Co) fit to collinear orders' energies, with a classical Monte Carlo", "program": "The DFT code and UppASD 6.0.2", "known_error": "On oxides and fluorides with a U it was mostly too low, and came within a quarter of the measured ordering temperature for 7 of 9 in our first test but only 1 of 11 in a second, where it gave 0.1 to 2 times the measured one, and it was far too high for a ferromagnetic iodide."}, "notes": ["The couplings are from the energies of collinear orders, with the relaxed crystal held. 12 runs were made, in cells of up to 40 atoms. The k-meshes have 16 to 36 points. The order's distortion, which is averaged out of the structure, is left out of these runs too. It lowers the calculated order, so the model can understate that order's stability and its ordering temperature.", "The magnons are from linear spin-wave theory without anisotropy.", "The Curie–Weiss temperature is much rougher than an ordering temperature, and can have the wrong sign where couplings compete.", "A coupling's neighbours are the number of such pairs that an atom of its first site has, on average.", "With the same couplings, quantum spins S would have mean-field and Curie–Weiss temperatures (S + 1)/S times as large as these classical ones.", "With a U the couplings and magnons may still be too strong. Classical spins order too low, which can hide that in the temperature.", "The values leave out spin–orbit coupling.", "The remaining notes are on the crystal's structure and ground state.", "In our tests on oxides, the gap in r²SCAN with a U missed measured ones by 0.5 eV on average, and was about as often too wide as too narrow.", "r²SCAN+U can choose the wrong magnetic order, or give one to a crystal that really has none."], "caution": "Some of these results are doubtful; see the notes after them.", "values": {"neel_temperature_K": 13, "mean_field_temperature_K": 31, "curie_weiss_temperature_K": -78, "model_keeps_the_order": true, "magnon_bandwidth_meV": 9.8, "fastest_magnon_speed_km_per_s": 5.9, "slowest_magnon_speed_km_per_s": 0.89, "mean_spins_with_what_they_induce_μB": {"Co": 3.0}, "chief_couplings": [{"pair": "Co–Co", "distance_Å": 5.65, "neighbours": 6, "spins": "67% opposed", "J_meV": -1.96}, {"pair": "Co–Co", "distance_Å": 5.71, "neighbours": 6, "spins": "67% opposed", "J_meV": -1.54}, {"pair": "Co–Co", "distance_Å": 8.03, "neighbours": 6, "spins": "parallel", "J_meV": 0.16}]}, "measured": ["Measured on Pb2CoTeO6 (hexagonal perovskite): Néel temperature 16 K.", "Measured on Pb2CoTeO6 (P21/c): Néel temperature 16 K (roughly, from the heat capacity, on a polycrystal)."], "structure": {"cell": {"a": 5.706, "c": 13.754}, "sites": [["Pb", "6c", 0, 0, 0.2529], ["Co", "3a", 0, 0, 0], ["Te", "3b", 0, 0, 0.5], ["O", "18f", 0.0192, 0.4615, 0.2481]], "relaxed_in": "r²SCAN+U (U = 2.3 eV on Co)", "starting_structure": "a calculated one from the Materials Project"}, "ground_state": {"method": "r²SCAN+U", "program": "dft", "energy_above_hull_meV_per_atom": 28, "magnetic_order": "antiferromagnetic"}, "notes_on_the_results": {"notes": ["They are fitted to E = −Σ J e·e over pairs of unit vectors, so a positive J favours parallel spins. There are 3 couplings, out to 8.0 Å, which take in those of longer bonds. The fit misses the energies by 0.03 meV per spin, where those energies span 14 meV per spin.", "All of one atom's couplings add up to: Co +7.95 meV. In such a sum each counts as positive where it favours this order. In the model, parallel spins lie 14 meV per spin above this order, with the structure held.", "In the model this order is stable against every small turn, so no spiral, canting or other order lies lower.", "Couplings that oppose this order cancel 47% of those that favour it. The Monte Carlo's figure is sensitive to errors in that share.", "The remaining notes are on the crystal's structure and ground state.", "In its magnetic order, a distortion shifts atoms by up to 0.01 Å, which is averaged out in the structure that is given."]}, "run_times": {"this_property": ["r²SCAN+U single point, 10 runs (spin-polarised): from 12 s (20 atoms, 36 k-points) to 35 s (40 atoms, 3×3×3 k-mesh) on 16 vCPUs (AMD EPYC), summing to 3.6 min.", "r²SCAN+U single point, 2 runs (20 atoms, 32 k-points, spin-polarised): 18 to 19 s each on 4 vCPUs (AMD EPYC).", "UppASD, classical Heisenberg Monte Carlo temperature scan with the model's ground state and spin waves (2 spins and 18 couplings per cell, supercells of some thousands of spins): 16 s on 16 vCPUs (Intel Xeon).", "Together these used 64 vCPU-minutes."]}}